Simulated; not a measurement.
{"formula": "Tl6MnBr8", "space_group": "Fm-3m", "property": "electric field gradients and quadrupole couplings", "method": {"name": "r²SCAN+U+rVV10 (U = 1.7 eV on Mn)", "program": "dft", "known_error": "In our tests on 74 crystals, none a known magnet or with a U, 83 quadrupole couplings lay typically 10% from the measured ones, but small ones can be far off, and in four salts with nearly degenerate d orbitals Fe's Mössbauer splittings were mostly 1.6 to 3 times too large."}, "notes": ["The gradients are for atoms at rest. Vzz is the tensor's principal value of largest size. A coupling is the size of eQVzz/h, for the isotope's tabulated quadrupole moment Q (Stone, IAEA, INDC(NDS)-0833, 2021). A site's number counts its element's sites in the structure's order.", "Spin–orbit coupling is left out, which can move the gradients at and beside Tl. In our tests it moved some heavy elements' by next to nothing, and Bi's in Bi₂Se₃ by over half.", "We haven't compared a gradient at Tl with measurement, so the known error doesn't cover it.", "The gradients are those of the magnetic state, whose order, uneven filling of the orbitals or slight distortion can give a site a gradient or an asymmetry that the structure's symmetry forbids. Where it makes a site's atoms differ, the largest is given. An NQR line leaves out the hyperfine field of that order, which would split it.", "The remaining notes are on the crystal's structure and ground state.", "In our tests on five chlorides and bromides, the gap in r²SCAN with a U was up to 1.5 eV too narrow.", "With spin–orbit coupling a gap in r²SCAN+U+rVV10 is usually too narrow, so it needn't be nearer the real one than the gap without.", "r²SCAN+U+rVV10 can choose the wrong magnetic order, or give one to a crystal that really has none."], "caution": "The crystal's structure or ground state is in some doubt; see the notes after the results.", "values": {"sites": {"Tl": {"Vzz_1e21_V_per_m2": 6.93, "asymmetry": 0.44}, "Mn": {"Vzz_1e21_V_per_m2": 0.0}, "Br1": {"Vzz_1e21_V_per_m2": 0.0}, "Br2": {"Vzz_1e21_V_per_m2": 5.81, "asymmetry": 0.0, "Vzz_axis": "along ⟨100⟩ (towards a neighbouring Mn)", "isotope": "79Br", "quadrupole_coupling_size_MHz": 43.3, "highest_NQR_line_MHz": 21.7}}}, "structure": {"cell": {"a": 13.055}, "sites": [["Tl", "24d", 0, 0.25, 0.25], ["Mn", "4a", 0, 0, 0], ["Br", "8c", 0.25, 0.25, 0.25], ["Br", "24e", 0.2095, 0, 0]], "relaxed_in": "r²SCAN+U+rVV10 (U = 1.7 eV on Mn)", "starting_structure": "a calculated one, made by putting other elements into a structure from the Materials Project or the Crystallography Open Database and relaxing it with the learned potential PET-OMat"}, "ground_state": {"method": "r²SCAN+U+rVV10", "program": "dft", "energy_above_hull_meV_per_atom": 55, "magnetic_order": "antiferromagnetic", "kind_of_order_is_decided_in_this_method": false}, "notes_on_the_results": {"notes": ["By Löwdin's projections, Br2's p orbital along the axis of Vzz holds 1.84 electrons, and the two across it 1.81 each on average. These counts move charge from anions to cations, so they compare only between sites with like neighbours, and to about 0.03 electron. In our tests an imbalance of under 0.2 electron followed the gradient poorly.", "The remaining notes are on the crystal's structure and ground state.", "The magnetic order is undecided, since the lowest states are too close to rank with confidence. The spins lie 9.2 Å or more apart and hardly couple, so they would be paramagnetic at all but the lowest temperatures.", "The gap depends on the order: in r²SCAN+U+rVV10 and on the same k-points, another state, with a net moment of 5.0 μB per formula unit, has a gap that is 0.06 eV narrower.", "The ground state's band edges weren't searched for again with spin–orbit coupling, so its gap with that may be too wide."]}, "run_times": {"this_property": ["r²SCAN+U+rVV10 single point with electric field gradients (30 atoms, 32 k-points, spin-polarised): 30 s on 16 vCPUs (AMD EPYC).", "r²SCAN+U+rVV10 single point (30 atoms, 32 k-points, spin-polarised): 88 s on 16 vCPUs (Intel Xeon).", "Together these used 31 vCPU-minutes."]}}